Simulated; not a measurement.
{"step": "CHOH* → CH* + OH*", "face": "Ir(211)", "about": "Part of a network of reactions for the thermal atomic layer deposition of Ir on itself. The slab was cut from the crystal at rev-vdW-DF2's lattice (a = 3.859 Å), and is 8.5 Å thick, with its lowest 50% of atoms held. It has (111) terraces three atoms wide, between (100) steps. In rev-vdW-DF2's tests of this slab with Cl, CO and an adatom, a finer k-mesh than the energies' moved an energy of adsorption by up to 0.008 eV (0.4%), a wider cell (where the site was the same) by 0.009 eV (0.5%), and more held layers by 0.02 eV (1.2%), where the percentages are of those energies' mean size.", "method": "Plane-wave PAW DFT in our DFT code. rev-vdW-DF2 made the structures and vibrations, from starts that learned potentials proposed, and r²SCAN+rVV10, optB88-vdW and RPBE are single points on those structures. optB88-vdW is close kin to rev-vdW-DF2, so their agreement shows little, and RPBE has no dispersion, so it binds large fragments too weakly. A star marks what is adsorbed. Each fragment is alone in its cell on a clean face, where a film that grows is crowded and rough. Energies are electronic, with no zero-point energy unless they say so. The slab is Ir72, with its lowest 36 atoms held, in a cell of 1.09 nm² by 25 Å, with a dipole correction. Its k-mesh is 2×2 shifted for structures and 3×3 shifted for energies, which are extrapolated from a Gaussian smearing of 0.2 eV. Each energy had a search for lower electronic states. rev-vdW-DF2's also tested for a magnet, and the other methods have spin only where it found one. Wavenumbers are with the slab held still, so by the reduced mass the stretch of a bond to one of its atoms is too low, by up to about half where that atom is much the lighter. Reactants and products are each at their lowest found, and apart, from runs that aren't among those timed here. Atoms count as bonded within 1.22 times the sum of their covalent radii plus 0.1 Å, and hollows of different stacking aren't told apart.", "search": "The learned potential PET-MAD began 18 scans and 40 guesses with the bonds half made, and refined the lowest, which it also tried at 24 other places. Another learned potential climbed from 32 copies of the lowest tops. DFT tried 3 of the lowest paths, and a lower one may exist. Moves between sites and conformers are taken to be faster than the step. One calculator jumped between all these structures, which is the likely cause of any warning on its trajectory's energy.", "known_errors": ["Against 15 barriers of small molecules on Ru, Rh, Ir and NiAl, derived from measurements (three are those of functionals that match molecular beams, one of them RPBE), the mean absolute error was 0.41 eV (46% of the mean size) in rev-vdW-DF2, 0.50 (55%) in r²SCAN+rVV10, 0.35 (39%) in optB88-vdW and 0.16 (18%) in RPBE. On average rev-vdW-DF2 put the 7 from the gas 0.56 eV (77%) too low, the 5 splittings on the surface 0.29 eV (31%) too low and the 3 recombinations 0.28 eV (22%) too high. In rev-vdW-DF2, 29 differences between them of over 0.2 eV (0.87 on average) were 58% off, and 86% had the right sign. So rev-vdW-DF2 missed our pass mark (0.2 eV and 25%, with differences under 50% off and 85% right in sign). RPBE met it. Trends between faces are barely tested. No measured case had a halogen, a precursor or a large ligand, or was on Mo or a silicide.", "A random 162 steps were searched again on PET-MAD alone, about three times as hard and from another seed. In rev-vdW-DF2 its top was over 0.1 eV lower (about 14% of a typical barrier) in 24, and that much higher in 11. Only 10 of the lower ones were converged saddles that lead to the products, and those were at most 0.5 eV lower.", "As a test of the program alone, VASP made r²SCAN+rVV10 single points on the same structures for 1099 steps of smaller fragments without spin. Its barriers differed from our DFT code's by a mean 0.004 eV (0.6% of their mean size), and by at most 0.03."], "outcome": "The top is a saddle that was converged on DFT's forces, with a negative curvature along its mode. DFT relaxations from its two sides gave the structures before and after it. Those could stop at 0.05 eV/Å, so either may be a shelf and no true minimum.", "top_above_the_reactants_eV": {"rev-vdW-DF2": 0.88, "r²SCAN+rVV10": 0.82, "optB88-vdW": 0.87, "RPBE": 1.06, "range": "0.24 eV, 26% of their mean size (0.06 eV without RPBE)"}, "reaction_energy_eV": {"rev-vdW-DF2": -0.69, "r²SCAN+rVV10": -0.84, "optB88-vdW": -0.66, "RPBE": -0.58, "range": "0.26 eV, 38% of their mean size (0.18 eV without RPBE)", "signs": "agree"}, "rates": {"about": "By transition-state theory, at kT/h over the highest in free energy of the top and the two sides, with no tunnelling, diffusion or count of equivalent paths. Where two fragments meet, a constant is per site, and is to be multiplied by both coverages. The adsorbate's atoms vibrate harmonically on a rigid slab, with imaginary modes and those under 50 cm⁻¹ raised to that, which understates the entropy of what is loosely bound.", "°C": [200, 300, 400], "forward": {"rev-vdW-DF2_zero_point_change_to_the_top_eV": -0.05, "rev-vdW-DF2_prefactor_over_the_top_at_300_°C_per_s": "2.2e+12", "log10_rate_constant_per_s": {"rev-vdW-DF2": [3.5, 5.1, 6.2], "r²SCAN+rVV10": [4.2, 5.6, 6.6], "optB88-vdW": [3.6, 5.1, 6.2], "RPBE": [1.5, 3.4, 4.8], "range": [2.7, 2.2, 1.8], "range_without_RPBE": [0.7, 0.5, 0.4]}}, "backward": {"rev-vdW-DF2_zero_point_change_to_the_top_eV": -0.01, "rev-vdW-DF2_prefactor_over_the_top_at_300_°C_per_s": "5.0e+12", "log10_rate_constant_per_s": {"rev-vdW-DF2": [-3.9, -1.0, 1.0], "r²SCAN+rVV10": [-4.9, -1.8, 0.4], "optB88-vdW": [-3.6, -0.8, 1.3], "RPBE": [-4.7, -1.7, 0.5], "range": [1.3, 1.0, 0.9], "range_without_RPBE": [1.3, 1.0, 0.9]}}}, "in_rev-vdW-DF2": {"apart": {"CHOH*": "C to 2 Ir", "CH*": "C to 3 Ir", "OH*": "O to 2 Ir"}, "along_the_path": {"before": {"eV_against_the_top_on_the_structures_mesh": -0.41, "parting_C1–O3_Å": 1.46, "bonded": "C to 2 Ir; O to 1 Ir"}, "top": {"eV_against_the_top_on_the_structures_mesh": 0.0, "parting_C1–O3_Å": 2.0, "bonded": "C to 2 Ir; O to 1 Ir"}, "after": {"eV_against_the_top_on_the_structures_mesh": -1.08, "parting_C1–O3_Å": 4.37, "bonded": "C to 4 Ir; O to 1 Ir"}}, "at_the_top": {"bonds_to_the_slab_Å": {"C1–Ir(s)": [1.95, 1.96], "O3–Ir(s)": [2.06]}, "own_bonds_Å": {"C1–H2": 1.09, "O3–H4": 0.98}, "bader_charge_e": -0.42, "bader_charges_e": {"C1": -0.16, "H2": 0.12, "O3": -0.92, "H4": 0.54}, "work_function_eV": {"clean": 5.53, "with_it": 5.38}, "d_band_centre_of_the_bonded_atoms_when_clean_eV": -2.01, "largest_move_of_a_slab_atom_Å": 0.36, "wavenumbers_cm-1": "346i 164 239 416 471 585 668 813 849 899 3057 3497", "structure_Å": "C1 0.00 0.00 0.82; H2 0.06 0.51 1.79; O3 1.27 -1.40 1.48; H4 2.18 -1.04 1.34; Ir(s) 0.30 0.64 -1.00; Ir(s) -1.31 -1.21 0.00; Ir(s) 0.92 -2.85 0.05"}}, "run_times": ["a search for a fragment's poses with the learned potential PET-MAD (76 atoms): 165 s on 16 vCPUs (AMD EPYC).", "a search for a step's saddles with the learned potential PET-MAD (76 atoms): 898 s on 16 vCPUs (AMD EPYC).", "rev-vdW-DF2 search for a saddle and its ends in our DFT code, with the learned potential PET-MAD choosing the steps (76 atoms): 876 s on 16 vCPUs (AMD EPYC).", "rev-vdW-DF2 relaxation of a slab in our DFT code (72 atoms): 37 s on 16 vCPUs (AMD EPYC).", "rev-vdW-DF2 single point on a slab in our DFT code, with a search for lower electronic states, 3 runs (72 to 76 atoms): 23 to 700 s each on 16 vCPUs (AMD EPYC, Intel Xeon).", "r²SCAN+rVV10 single point on a slab in our DFT code, with a search for lower electronic states, 2 runs (72 to 76 atoms): 120 to 182 s each on 16 vCPUs (AMD EPYC).", "optB88-vdW single point on a slab in our DFT code, with a search for lower electronic states, 2 runs (72 to 76 atoms): 48 to 130 s each on 16 vCPUs (AMD EPYC, Intel Xeon).", "RPBE single point on a slab in our DFT code, with a search for lower electronic states, 2 runs (72 to 76 atoms): 37 to 67 s each on 16 vCPUs (AMD EPYC).", "searches for saddles and their ends with a learned potential, and not DFT (76 atoms): 9 s on one shared H100.", "rev-vdW-DF2 force constants of an adsorbate by finite differences in our DFT code (76 atoms): 1,670 s on 16 vCPUs (Intel Xeon)."]}